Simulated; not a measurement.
{"formula": "C14H14CdN4O4", "space_group": "Iba2", "property": "relaxed structure and formation energy", "method": {"name": "r²SCAN+rVV10", "program": "dft", "known_error": "On molecular and organic crystals with hydrogen in our tests, none with a Hubbard U, it put 14 formation energies 0.1 eV per atom below their measured enthalpies, and made volumes 5% too small, on average. Its competing phases and elements may have used any of our builds. Put on one zero, their energies agreed within 0.13 meV per atom in nine of ten, but about one magnetic run in fifty ended in another state."}, "notes": ["The hull is built from a list of measured and predicted phases of these elements, in the same method. Most of those were relaxed by a learned potential and then loosely by DFT, which in a few left the potential's cell as it was.", "The formation energy leaves out zero-point energy, which matters with so much hydrogen, and in our tests those of compounds rich in N–H bonds lay 0.06 to 0.19 eV per atom below their measured enthalpies.", "An organic compound can lie far above the hull and still keep, since its bonds change only over high barriers.", "The groups are judged by their atoms' distances, and leave out bonds to metals.", "A label such as C1 counts that element's sites, in the structure's order.", "The formation energy is relative to hcp Cd, graphite, O₂ molecules, N₂ molecules and H₂ molecules.", "Our list of phases has no other structure of this formula, so none was compared.", "The gap in r²SCAN+rVV10 is typically 20 to 30% too narrow, by our tests."], "values": {"formation_energy_eV_per_atom": -0.218, "energy_above_hull_meV_per_atom": 239, "cohesive_energy_eV_per_atom": 4.88, "band_gap_eV": 3.05, "gap_is_direct": false, "least_direct_gap_eV": 3.08, "density_g_per_cm3": 1.95, "volume_Å3_per_atom": 9.55, "magnetic_order": "none", "covalent_groups_of_non_metals_per_formula_unit": {"C7H7N2O2": 2}, "dimensions_of_bonding": 1, "is_polar": true, "nearest_neighbours_Å": {"N–H": 1.01, "C–H": 1.08, "C–O": 1.26, "C–N": 1.34, "O–N": 1.37, "C–C": 1.38, "Cd–O": 2.23}, "neighbours": {"Cd": "6 O (2 at 2.23, 2 at 2.33 and 2 at 2.34 Å)", "C1, C2, C6 and C7": "1 H at 1.08 to 1.09 Å and 2 C at 1.38 to 1.41 Å (C–C–C 121°)", "C3": "1 O at 1.26 Å, 1 N at 1.34 Å and 1 C at 1.47 Å", "C4": "3 C (2 at 1.40 and 1 at 1.47 Å)", "C5": "1 N at 1.37 Å and 2 C at 1.41 Å", "O1": "1 C at 1.26 Å and 1 Cd at 2.23 Å (C–O–Cd 117°)", "O2": "1 N at 1.37 Å and 2 Cd at 2.33 and 2.34 Å", "N1": "1 H at 1.01 Å, 1 C at 1.34 Å and 1 O at 1.37 Å (C–N–O 120°)", "N2": "2 H at 1.01 and 1.02 Å (115° apart) and 1 C at 1.37 Å", "H1, H2, H5 and H7": "1 C at 1.08 to 1.09 Å", "H3": "1 N at 1.01 Å, facing 1 N at 2.81 Å (N–H···N 136°, beyond van der Waals contact)", "H4": "1 N at 1.01 Å, facing 1 N at 3.03 Å (N–H···N 123°, beyond van der Waals contact)", "H6": "1 N at 1.02 Å, facing 1 O at 1.81 Å (N–H···O 176°)"}, "shortest_distances_of_other_pairs_Å": {"Cd–Cd": 3.42}, "lowest_mixture_of_other_formulas": [{"formula": "C", "share_of_atoms": 0.351}, {"formula": "NH4CH2O2N", "space_group": "Ibam", "share_of_atoms": 0.297, "formation_energy_eV_per_atom": -0.731, "structure_is_from": "the Materials Project"}, {"formula": "NH3", "space_group": "P2_13", "share_of_atoms": 0.216, "formation_energy_eV_per_atom": -0.365, "structure_is_from": "the Materials Project"}, {"formula": "Cd(OH)2", "space_group": "Cm", "share_of_atoms": 0.135, "formation_energy_eV_per_atom": -1.19, "structure_is_from": "the Materials Project"}], "energy_above_that_mixture_meV_per_atom": 239}, "structure": {"cell": {"a": 11.687, "b": 17.653, "c": 6.847}, "sites": [["Cd", "4a", 0, 0, 0.0062], ["C", "8c", 0.0399, 0.2803, 0.0399], ["C", "8c", 0.0537, 0.3578, 0.0378], ["C", "8c", 0.0985, 0.1513, 0.1225], ["C", "8c", 0.122, 0.2328, 0.125], ["C", "8c", 0.1503, 0.3914, 0.1242], ["C", "8c", 0.2206, 0.2656, 0.2042], ["C", "8c", 0.2349, 0.3435, 0.2041], ["O", "8c", 0.0244, 0.1251, 0.0072], ["O", "8c", 0.128, 0.0305, 0.2576], ["N", "8c", 0.1571, 0.1056, 0.2419], ["N", "8c", 0.1601, 0.4686, 0.1359], ["H", "8c", -0.0112, 0.3933, 0.9712], ["H", "8c", 0.0357, 0.2551, 0.476], ["H", "8c", 0.1195, 0.4984, 0.0309], ["H", "8c", 0.1982, 0.1271, 0.3599], ["H", "8c", 0.1875, 0.1318, 0.7638], ["H", "8c", 0.2383, 0.4897, 0.1752], ["H", "8c", 0.2112, 0.2694, 0.7627]], "relaxed_in": "r²SCAN+rVV10", "before_relaxation": {"source": "a measured one from the Crystallography Open Database", "space_group": "Iba2", "cell": {"a": 12.121, "b": 17.543, "c": 6.978}, "sites": [["Cd", "4a", 0, 0, 0], ["C", "8c", 0.0454, 0.2819, 0.0378], ["C", "8c", 0.0616, 0.359, 0.0337], ["C", "8c", 0.0951, 0.1509, 0.1237], ["C", "8c", 0.1206, 0.233, 0.1257], ["C", "8c", 0.1541, 0.3912, 0.1194], ["C", "8c", 0.2144, 0.265, 0.207], ["C", "8c", 0.2308, 0.3428, 0.2038], ["O", "8c", 0.0241, 0.1255, 0.0075], ["O", "8c", 0.1205, 0.0285, 0.2521], ["N", "8c", 0.1486, 0.1049, 0.2405], ["N", "8c", 0.1679, 0.4692, 0.1252], ["H", "8c", 0.0097, 0.3905, 0.9724], ["H", "8c", 0.018, 0.2613, 0.4799], ["H", "8c", 0.1194, 0.4989, 0.0719], ["H", "8c", 0.202, 0.1226, 0.3108], ["H", "8c", 0.2051, 0.1367, 0.7595], ["H", "8c", 0.2252, 0.4887, 0.1821], ["H", "8c", 0.2327, 0.2667, 0.7648]]}}, "measured": ["Measured at 223 K: a = 12.121 Å, b = 17.543 Å and c = 6.978 Å (Chen et al., RSC Adv., 2014; COD 7239283). The relaxed volume is 4.8% smaller. In the measured cell, the relaxed fractional coordinates put every atom but H within 0.12 Å of its measured place, and every H within 0.34 Å. A measured place of H is often rough, above all where it was found with X-rays, which hardly see H and put it too near the atom that it is bonded to."], "notes_on_the_results": {"notes": ["DFT reaches this structure both by itself and after a learned potential has taken the relaxation's first steps. No distortion of lower symmetry was looked for, except any that an order of spins or orbitals brings, so the crystal may be unstable against one.", "Through its 6 O, Cd shares edges with 2 Cd. That count leaves out C and N.", "The strongest bonds, judged by their lengths, form chains, and the shortest contact between those is O–H at 1.81 Å. Between atoms other than H it is O–N at 2.83 Å.", "No moments survive from a start with parallel spins.", "The band gap is indirect, from Γ to the zone-boundary point k = (0.5, 0.5, 0). The least direct gap lies at Γ. Here k is in the reciprocal axes of the conventional cell."]}, "run_times": {"relaxation_and_ground_state": ["The learned potential PET-MAD, first guess at the structure, which DFT may not use (74 atoms): 56 s on 4 vCPUs (AMD EPYC).", "r²SCAN+rVV10 single point, 2 runs (74 atoms, spin-polarised): 21 s (16 k-points) and 34 s (24 k-points) on 16 vCPUs (AMD EPYC).", "r²SCAN+rVV10 relaxation, 5 runs (74 atoms): from 14 s (16 k-points, 2 steps) to 82 s (24 k-points, 16 steps) on 16 vCPUs (AMD EPYC), summing to 2.9 min.", "r²SCAN+rVV10 single point with band energies, 2 runs (74 atoms, 16 k-points, bands at 37 k-points): 34 to 35 s each on 16 vCPUs (AMD EPYC).", "Together these used 84 vCPU-minutes."]}}